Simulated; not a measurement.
{"material": "amorphous Si₀.₆La₀.₄O₁.₈ on Ge", "family": "amorphous insulators on silicon, germanium and other cubic channels", "design": {"channel": "Ge", "host": "Si", "guest": "La", "share": 0.4, "nitrogen": 0}, "what": "one periodic stack of amorphous Si₀.₆La₀.₄O₁.₈ and Ge(001), with two interfaces", "formula": "La18Ge88O97Si27", "method": "A stack is periodic, with two abrupt interfaces on Ge(001), and has no native oxide, interlayer, hydrogen or fixed charge. The insulator has just enough extra anions to take the electrons of the faces' cut bonds. The insulator was melted and quenched between the faces by the learned potential PET-MAD, with every mass set to 25 u, under restraints that keep the channel whole, its back bonds free of anions, the anions apart and the film unpolarised. Then r²SCAN relaxed it for up to about eight steps at one k-point, with the channel's inner planes held, and lined up the two sides by the potentials at their atoms. The insulator's edges are medians over 6 cells of the glass alone, which PET-MAD quenched and r²SCAN relaxed. They are from PBE0 with 1/ε∞ of exact exchange, in one snapshot of PET-MAD's zero-point and 300 K vibrations. The channel's edges are HSE06's at r²SCAN's lattice, with the valence edge raised as spin–orbit coupling raises r²SCAN's. The code is our DFT code, but for the channel's lattice and spin–orbit shift and the glass's ε∞, which are VASP's.", "check_against_measurements": {"summary": "This method failed its check, against internal photoemission from one group on 12 channels and photoemission from seven groups on silicon. Between channels, a change in the insulator's conduction edge over the channel's valence edge was 0.68 eV off (root mean square), where 0.5 was allowed and predicting no change gives 0.70. A change of insulator was 0.69 eV off for electrons, against 0.64, and 0.87 for holes, against 0.92. Without silica, both were about twice as far off as predicting no change. Against internal photoemission, the conduction edges of insulators other than silica lay 0.5 eV too low on silicon, on average, and 0.5 eV too high on germanium. Barriers for holes were 0.7 eV too high on average, and Al₂O₃'s and HfO₂'s on silicon 0.9 to 2.3 eV too high. Nine of the alloy channels weren't compared, SiGe among them. The channel's gap, which the barrier for electrons subtracts, is unchecked, as are the density, the permittivity and the bonds.", "properties": {}}, "caveats": ["The potential feels no long-range field, and it sets where the ions near the interface end up, and so the interface's dipole. Melting eight pairs again in r²SCAN moved their mean barriers by up to 0.7 eV, and the standard errors leave that out.", "A stack has a gap if r²SCAN gives it over 0.3 eV at its one k-point. The others are averaged in, and the mean is unsound if they are the majority.", "By our own rule, a cell is partly crystallised if its cations' strongest Bragg peak is over half a perfect crystal's. Glassy ones have 0.15 to 0.4 of it, and some lie between.", "The hybrid's gaps of these glasses can miss those of real films by about 2 eV either way. Silica's is 9.9 eV against a measured 8.9 (Afanas'ev and Stesmans, 2000)."], "this_stack": {"electron_barrier_ev": 3.271, "hole_barrier_ev": 3.465, "r2scan_gap_at_one_k_point_ev": 0.44}, "mean_of_all_stacks": {"electron_barrier_ev": 3.525, "hole_barrier_ev": 3.211, "percent_with_a_gap": 100.0}, "partly_crystallised": false, "strongest_bragg_peak_of_the_cations": 0.156, "mean_atom_of_the_channel_faces": {"bonds_to_insulator_anions": 1.938, "bonds_to_insulator_cations": 0.0, "bonds_along_the_face": 0.0, "share_with_under_four_bonds": 0.125}, "largest_force_left_ev_angstrom": 0.207, "quench_ps": 13.8, "structure_from_learned_potential": {"lattice_angstrom": [[11.361, 0.0, 0.0], [0.0, 11.361, 0.0], [0.0, 0.0, 32.941]], "sites_fractional": [["Ge", 0.9893, 0.9828, 0.4273], ["Ge", 0.2613, 0.2645, 0.4464], ["Ge", 0.0302, 0.5251, 0.4193], ["Ge", 0.2311, 0.7335, 0.4244], ["Ge", 0.5286, 0.0291, 0.4332], ["Ge", 0.7359, 0.2461, 0.431], ["Ge", 0.4665, 0.4974, 0.4341], ["Ge", 0.7851, 0.7625, 0.431], ["Ge", 0.1406, 0.364, 0.3885], ["Ge", 0.3701, 0.1335, 0.3934], ["Ge", 0.1271, 0.8783, 0.3838], ["Ge", 0.3708, 0.6227, 0.3837], ["Ge", 0.6197, 0.389, 0.3913], ["Ge", 0.873, 0.1274, 0.3882], ["Ge", 0.6321, 0.8763, 0.3918], ["Ge", 0.8814, 0.6316, 0.382], ["Ge", 0.0016, 0.2516, 0.3463], ["Ge", 0.2577, 0.0058, 0.3461], ["Ge", 0.0037, 0.7565, 0.3416], ["Ge", 0.2489, 0.4962, 0.3431], ["Ge", 0.5006, 0.253, 0.3477], ["Ge", 0.7498, 0.0003, 0.3455], ["Ge", 0.5041, 0.753, 0.3468], ["Ge", 0.749, 0.5012, 0.3455], ["Ge", 0.125, 0.125, 0.3018], ["Ge", 0.375, 0.375, 0.3018], ["Ge", 0.125, 0.625, 0.3018], ["Ge", 0.375, 0.875, 0.3018], ["Ge", 0.625, 0.125, 0.3018], ["Ge", 0.875, 0.375, 0.3018], ["Ge", 0.625, 0.625, 0.3018], ["Ge", 0.875, 0.875, 0.3018], ["Ge", 0.0, 0.0, 0.2587], ["Ge", 0.25, 0.25, 0.2587], ["Ge", 0.0, 0.5, 0.2587], ["Ge", 0.25, 0.75, 0.2587], ["Ge", 0.5, 0.0, 0.2587], ["Ge", 0.75, 0.25, 0.2587], ["Ge", 0.5, 0.5, 0.2587], ["Ge", 0.75, 0.75, 0.2587], ["Ge", 0.125, 0.375, 0.2156], ["Ge", 0.375, 0.125, 0.2156], ["Ge", 0.125, 0.875, 0.2156], ["Ge", 0.375, 0.625, 0.2156], ["Ge", 0.625, 0.375, 0.2156], ["Ge", 0.875, 0.125, 0.2156], ["Ge", 0.625, 0.875, 0.2156], ["Ge", 0.875, 0.625, 0.2156], ["Ge", 0.0, 0.25, 0.1724], ["Ge", 0.25, 0.0, 0.1724], ["Ge", 0.0, 0.75, 0.1724], ["Ge", 0.25, 0.5, 0.1724], ["Ge", 0.5, 0.25, 0.1724], ["Ge", 0.75, 0.0, 0.1724], ["Ge", 0.5, 0.75, 0.1724], ["Ge", 0.75, 0.5, 0.1724], ["Ge", 0.125, 0.125, 0.1293], ["Ge", 0.375, 0.375, 0.1293], ["Ge", 0.125, 0.625, 0.1293], ["Ge", 0.375, 0.875, 0.1293], ["Ge", 0.625, 0.125, 0.1293], ["Ge", 0.875, 0.375, 0.1293], ["Ge", 0.625, 0.625, 0.1293], ["Ge", 0.875, 0.875, 0.1293], ["Ge", 0.0039, 0.9948, 0.0847], ["Ge", 0.2496, 0.2475, 0.0863], ["Ge", 0.0062, 0.4975, 0.0841], ["Ge", 0.254, 0.7443, 0.0864], ["Ge", 0.5016, 0.0018, 0.0853], ["Ge", 0.7488, 0.2456, 0.0854], ["Ge", 0.5052, 0.4964, 0.0845], ["Ge", 0.7532, 0.7492, 0.0828], ["Ge", 0.1358, 0.3707, 0.04], ["Ge", 0.3791, 0.1321, 0.0435], ["Ge", 0.1382, 0.8749, 0.0426], ["Ge", 0.3662, 0.6083, 0.042], ["Ge", 0.6213, 0.3626, 0.0399], ["Ge", 0.8753, 0.1184, 0.043], ["Ge", 0.6241, 0.8783, 0.0405], ["Ge", 0.8858, 0.6253, 0.0393], ["Ge", 0.9845, 0.2578, 0.0002], ["Ge", 0.2764, 0.9889, 0.9991], ["Ge", 0.0509, 0.7249, 0.9979], ["Ge", 0.2441, 0.4928, 0.9806], ["Ge", 0.4529, 0.2828, 0.9952], ["Ge", 0.7577, 0.9938, 0.9935], ["Ge", 0.4719, 0.7648, 0.0043], ["Ge", 0.7774, 0.4689, 0.0018], ["Si", 0.1717, 0.8071, 0.8312], ["O", 0.1665, 0.2531, 0.8043], ["O", 0.5161, 0.5696, 0.8923], ["O", 0.5452, 0.1392, 0.6262], ["O", 0.4801, 0.3614, 0.6289], ["Si", 0.198, 0.8739, 0.5827], ["O", 0.3772, 0.7503, 0.8955], ["O", 0.773, 0.629, 0.7049], ["La", 0.6171, 0.7697, 0.6083], ["O", 0.5127, 0.0095, 0.8097], ["La", 0.685, 0.909, 0.842], ["O", 0.379, 0.8495, 0.764], ["Si", 0.4359, 0.6496, 0.9238], ["O", 0.7405, 0.113, 0.8433], ["O", 0.5198, 0.6004, 0.6177], ["O", 0.4921, 0.6547, 0.7928], ["O", 0.471, 0.6847, 0.7114], ["O", 0.3816, 0.8773, 0.9815], ["O", 0.7837, 0.6367, 0.6198], ["O", 0.628, 0.1438, 0.4471], ["La", 0.0412, 0.3618, 0.6727], ["Si", 0.6033, 0.1412, 0.9271], ["La", 0.9911, 0.3871, 0.8115], ["Si", 0.0962, 0.428, 0.9035], ["O", 0.9876, 0.0913, 0.7182], ["O", 0.0866, 0.8318, 0.555], ["O", 0.2364, 0.0351, 0.9512], ["O", 0.899, 0.8605, 0.447], ["O", 0.9845, 0.3531, 0.5195], ["O", 0.7294, 0.4484, 0.6592], ["O", 0.523, 0.6969, 0.9594], ["O", 0.1541, 0.4004, 0.9472], ["O", 0.8018, 0.5006, 0.5226], ["O", 0.0139, 0.8268, 0.7166], ["O", 0.0977, 0.8394, 0.7882], ["Si", 0.7643, 0.645, 0.5218], ["O", 0.0008, 0.1678, 0.9581], ["O", 0.8943, 0.5694, 0.8436], ["Si", 0.7898, 0.1326, 0.7971], ["O", 0.8282, 0.8752, 0.9662], ["Si", 0.6135, 0.9814, 0.5202], ["O", 0.7381, 0.2306, 0.5951], ["O", 0.3636, 0.2449, 0.7541], ["O", 0.299, 0.4753, 0.7624], ["O", 0.0701, 0.4331, 0.7449], ["O", 0.8015, 0.9971, 0.78], ["La", 0.9148, 0.1514, 0.8988], ["O", 0.8998, 0.7124, 0.913], ["O", 0.3218, 0.8295, 0.5656], ["O", 0.9249, 0.1092, 0.5686], ["O", 0.7188, 0.0023, 0.6092], ["Si", 0.2056, 0.2367, 0.8525], ["O", 0.9523, 0.5407, 0.6588], ["O", 0.7912, 0.3035, 0.4777], ["O", 0.7362, 0.6879, 0.475], ["O", 0.0891, 0.7688, 0.9472], ["O", 0.8575, 0.9404, 0.8882], ["Si", 0.4089, 0.3785, 0.7614], ["O", 0.4629, 0.0489, 0.7313], ["O", 0.3073, 0.7982, 0.4634], ["O", 0.8669, 0.7239, 0.5421], ["O", 0.9752, 0.3658, 0.8884], ["La", 0.4335, 0.7522, 0.513], ["O", 0.8112, 0.4925, 0.78], ["O", 0.3819, 0.3696, 0.4438], ["O", 0.7431, 0.9705, 0.5034], ["O", 0.9445, 0.3323, 0.5975], ["O", 0.5109, 0.9698, 0.4836], ["Si", 0.811, 0.5683, 0.663], ["La", 0.0974, 0.0696, 0.7859], ["La", 0.727, 0.572, 0.8945], ["O", 0.1613, 0.8181, 0.6271], ["O", 0.1427, 0.189, 0.6422], ["La", 0.0982, 0.9761, 0.6692], ["O", 0.5849, 0.8513, 0.7561], ["O", 0.7019, 0.8518, 0.6679], ["O", 0.0767, 0.7871, 0.8679], ["La", 0.6463, 0.4607, 0.5937], ["Si", 0.8766, 0.4082, 0.4941], ["O", 0.1453, 0.2587, 0.5653], ["Si", 0.7817, 0.9593, 0.652], ["Si", 0.3541, 0.1384, 0.7214], ["O", 0.2359, 0.9311, 0.8385], ["O", 0.8797, 0.3635, 0.9819], ["O", 0.3358, 0.1859, 0.8601], ["O", 0.7691, 0.0555, 0.6899], ["O", 0.6442, 0.6388, 0.5484], ["O", 0.0867, 0.4957, 0.5757], ["O", 0.102, 0.1476, 0.8673], ["O", 0.7215, 0.0859, 0.9502], ["Si", 0.435, 0.2279, 0.6334], ["La", 0.3431, 0.966, 0.8991], ["O", 0.2153, 0.4797, 0.6873], ["O", 0.5983, 0.1016, 0.5481], ["Si", 0.8818, 0.2021, 0.6002], ["La", 0.5393, 0.2078, 0.8391], ["Si", 0.2007, 0.1658, 0.5983], ["O", 0.4718, 0.3873, 0.8049], ["O", 0.9282, 0.4818, 0.4568], ["La", 0.7913, 0.82, 0.7342], ["O", 0.9107, 0.1695, 0.6475], ["O", 0.6382, 0.2552, 0.9006], ["La", 0.4161, 0.5326, 0.6713], ["La", 0.9339, 0.9486, 0.5249], ["O", 0.1268, 0.6275, 0.4434], ["O", 0.4824, 0.5777, 0.4777], ["O", 0.0382, 0.0372, 0.4727], ["Si", 0.0431, 0.7054, 0.906], ["O", 0.3315, 0.562, 0.9415], ["O", 0.861, 0.2834, 0.7109], ["O", 0.0869, 0.5714, 0.8988], ["O", 0.6956, 0.2229, 0.7764], ["Si", 0.1839, 0.5115, 0.7344], ["O", 0.7293, 0.5318, 0.957], ["O", 0.1862, 0.0225, 0.5896], ["O", 0.5476, 0.0438, 0.8952], ["O", 0.1638, 0.653, 0.7384], ["O", 0.4942, 0.413, 0.7239], ["O", 0.6977, 0.7835, 0.9], ["Si", 0.8765, 0.1501, 0.6962], ["Si", 0.0489, 0.3654, 0.5634], ["O", 0.1346, 0.5941, 0.9991], ["Si", 0.8482, 0.6186, 0.8008], ["O", 0.9216, 0.1928, 0.8013], ["La", 0.0011, 0.6762, 0.5968], ["Si", 0.6464, 0.1179, 0.5936], ["O", 0.9525, 0.6694, 0.7703], ["Si", 0.0624, 0.7449, 0.7525], ["O", 0.5743, 0.8722, 0.5488], ["O", 0.3402, 0.1961, 0.5984], ["Si", 0.8207, 0.8353, 0.9185], ["Si", 0.4804, 0.9527, 0.7668], ["La", 0.7021, 0.3984, 0.7337], ["O", 0.3789, 0.196, 0.6772], ["O", 0.191, 0.3806, 0.8675], ["O", 0.2299, 0.0716, 0.7254], ["O", 0.9134, 0.9188, 0.6424], ["O", 0.7572, 0.7275, 0.8024], ["O", 0.5043, 0.1674, 0.9613], ["La", 0.3734, 0.5634, 0.8387], ["O", 0.2308, 0.6837, 0.8215], ["Si", 0.4768, 0.7414, 0.7555]]}, "structure_after_r2scan": {"lattice_angstrom": [[11.361, 0.0, 0.0], [0.0, 11.361, 0.0], [0.0, 0.0, 32.941]], "sites_fractional": [["Ge", 0.9894, 0.98, 0.4294], ["Ge", 0.2636, 0.2653, 0.4508], ["Ge", 0.0267, 0.5231, 0.4213], ["Ge", 0.2281, 0.7293, 0.4273], ["Ge", 0.5288, 0.0303, 0.4348], ["Ge", 0.7367, 0.245, 0.4341], ["Ge", 0.4662, 0.4957, 0.4357], ["Ge", 0.784, 0.7616, 0.4337], ["Ge", 0.1408, 0.3607, 0.3904], ["Ge", 0.3687, 0.1358, 0.394], ["Ge", 0.1283, 0.8769, 0.3851], ["Ge", 0.3698, 0.6216, 0.3847], ["Ge", 0.6209, 0.3869, 0.3924], ["Ge", 0.8744, 0.1268, 0.3898], ["Ge", 0.6313, 0.8753, 0.3929], ["Ge", 0.8786, 0.6312, 0.3831], ["Ge", 0.0017, 0.2519, 0.3467], ["Ge", 0.258, 0.0058, 0.3464], ["Ge", 0.0032, 0.756, 0.3429], ["Ge", 0.2465, 0.4945, 0.3444], ["Ge", 0.5004, 0.2518, 0.3486], ["Ge", 0.75, 0.0003, 0.3467], ["Ge", 0.5024, 0.7523, 0.3471], ["Ge", 0.748, 0.5003, 0.3458], ["Ge", 0.125, 0.125, 0.3018], ["Ge", 0.375, 0.375, 0.3018], ["Ge", 0.125, 0.625, 0.3018], ["Ge", 0.375, 0.875, 0.3018], ["Ge", 0.625, 0.125, 0.3018], ["Ge", 0.875, 0.375, 0.3018], ["Ge", 0.625, 0.625, 0.3018], ["Ge", 0.875, 0.875, 0.3018], ["Ge", 0.0, 0.0, 0.2587], ["Ge", 0.25, 0.25, 0.2587], ["Ge", 0.0, 0.5, 0.2587], ["Ge", 0.25, 0.75, 0.2587], ["Ge", 0.5, 0.0, 0.2587], ["Ge", 0.75, 0.25, 0.2587], ["Ge", 0.5, 0.5, 0.2587], ["Ge", 0.75, 0.75, 0.2587], ["Ge", 0.125, 0.375, 0.2156], ["Ge", 0.375, 0.125, 0.2156], ["Ge", 0.125, 0.875, 0.2156], ["Ge", 0.375, 0.625, 0.2156], ["Ge", 0.625, 0.375, 0.2156], ["Ge", 0.875, 0.125, 0.2156], ["Ge", 0.625, 0.875, 0.2156], ["Ge", 0.875, 0.625, 0.2156], ["Ge", 0.0, 0.25, 0.1724], ["Ge", 0.25, 0.0, 0.1724], ["Ge", 0.0, 0.75, 0.1724], ["Ge", 0.25, 0.5, 0.1724], ["Ge", 0.5, 0.25, 0.1724], ["Ge", 0.75, 0.0, 0.1724], ["Ge", 0.5, 0.75, 0.1724], ["Ge", 0.75, 0.5, 0.1724], ["Ge", 0.125, 0.125, 0.1293], ["Ge", 0.375, 0.375, 0.1293], ["Ge", 0.125, 0.625, 0.1293], ["Ge", 0.375, 0.875, 0.1293], ["Ge", 0.625, 0.125, 0.1293], ["Ge", 0.875, 0.375, 0.1293], ["Ge", 0.625, 0.625, 0.1293], ["Ge", 0.875, 0.875, 0.1293], ["Ge", 0.0045, 0.9919, 0.0857], ["Ge", 0.2422, 0.2609, 0.0852], ["Ge", 0.9896, 0.5066, 0.089], ["Ge", 0.256, 0.743, 0.0867], ["Ge", 0.4959, 0.009, 0.085], ["Ge", 0.7468, 0.2448, 0.0857], ["Ge", 0.5054, 0.4952, 0.0852], ["Ge", 0.7492, 0.7562, 0.0837], ["Ge", 0.1085, 0.3959, 0.0423], ["Ge", 0.3616, 0.1337, 0.0427], ["Ge", 0.133, 0.8637, 0.0429], ["Ge", 0.3774, 0.6154, 0.0411], ["Ge", 0.6156, 0.3604, 0.0403], ["Ge", 0.8788, 0.1206, 0.0448], ["Ge", 0.626, 0.8888, 0.0407], ["Ge", 0.8713, 0.6217, 0.0411], ["Ge", 0.9784, 0.2642, 0.0022], ["Ge", 0.2672, 0.9803, 0.9997], ["Ge", 0.0613, 0.6814, 0.009], ["Ge", 0.3006, 0.4844, 0.9747], ["Ge", 0.4499, 0.2791, 0.9962], ["Ge", 0.7638, 0.001, 0.9945], ["Ge", 0.4805, 0.7726, 0.0047], ["Ge", 0.7676, 0.4679, 0.003], ["Si", 0.1746, 0.8, 0.8367], ["O", 0.1618, 0.2399, 0.8069], ["O", 0.5367, 0.5931, 0.8887], ["O", 0.5398, 0.1203, 0.6275], ["O", 0.4851, 0.3478, 0.6307], ["Si", 0.1976, 0.8703, 0.5865], ["O", 0.4008, 0.7776, 0.8946], ["O", 0.7536, 0.6179, 0.709], ["La", 0.6004, 0.7642, 0.6112], ["O", 0.5154, 0.991, 0.8119], ["La", 0.6855, 0.9029, 0.8484], ["O", 0.3725, 0.8439, 0.7637], ["Si", 0.4554, 0.6708, 0.9202], ["O", 0.744, 0.1028, 0.8479], ["O", 0.5112, 0.5884, 0.6175], ["O", 0.4843, 0.6397, 0.7841], ["O", 0.4461, 0.6874, 0.7046], ["O", 0.3828, 0.8799, 0.9848], ["O", 0.7697, 0.6316, 0.6233], ["O", 0.6267, 0.1447, 0.4496], ["La", 0.0291, 0.3624, 0.6731], ["Si", 0.6026, 0.141, 0.9276], ["La", 0.9882, 0.3764, 0.8133], ["Si", 0.1175, 0.4201, 0.9046], ["O", 0.9884, 0.0897, 0.7207], ["O", 0.0857, 0.8291, 0.5591], ["O", 0.2249, 0.0222, 0.952], ["O", 0.9011, 0.8565, 0.4484], ["O", 0.9857, 0.3619, 0.5232], ["O", 0.7277, 0.4388, 0.6617], ["O", 0.5324, 0.7058, 0.9599], ["O", 0.1847, 0.402, 0.948], ["O", 0.7982, 0.4997, 0.5254], ["O", 0.0171, 0.8357, 0.725], ["O", 0.0753, 0.8159, 0.7998], ["Si", 0.7612, 0.6443, 0.5248], ["O", 0.0074, 0.1754, 0.9613], ["O", 0.9073, 0.5658, 0.844], ["Si", 0.7932, 0.1208, 0.8014], ["O", 0.8445, 0.8839, 0.9701], ["Si", 0.6129, 0.9754, 0.5211], ["O", 0.7333, 0.22, 0.5993], ["O", 0.3552, 0.2386, 0.7553], ["O", 0.2894, 0.4657, 0.7651], ["O", 0.0607, 0.4263, 0.7482], ["O", 0.7985, 0.9861, 0.7838], ["La", 0.9339, 0.1419, 0.9002], ["O", 0.924, 0.7143, 0.9198], ["O", 0.3229, 0.8261, 0.5705], ["O", 0.9207, 0.102, 0.57], ["O", 0.7192, 0.9906, 0.611], ["Si", 0.2145, 0.2295, 0.853], ["O", 0.9417, 0.5466, 0.664], ["O", 0.7925, 0.3017, 0.4811], ["O", 0.737, 0.6875, 0.478], ["O", 0.1164, 0.7143, 0.9596], ["O", 0.8792, 0.9373, 0.8913], ["Si", 0.4012, 0.372, 0.7619], ["O", 0.4643, 0.0459, 0.7352], ["O", 0.2979, 0.792, 0.468], ["O", 0.863, 0.7224, 0.5462], ["O", 0.996, 0.3553, 0.8914], ["La", 0.4309, 0.7484, 0.5152], ["O", 0.7981, 0.482, 0.786], ["O", 0.3796, 0.3737, 0.4501], ["O", 0.7417, 0.962, 0.5038], ["O", 0.9348, 0.3255, 0.5997], ["O", 0.5096, 0.9685, 0.4848], ["Si", 0.7985, 0.5646, 0.6665], ["La", 0.0991, 0.0518, 0.7858], ["La", 0.7444, 0.5783, 0.8959], ["O", 0.1615, 0.8142, 0.6309], ["O", 0.1414, 0.1894, 0.6457], ["La", 0.0993, 0.9746, 0.6712], ["O", 0.5766, 0.8395, 0.7526], ["O", 0.7022, 0.8379, 0.6688], ["O", 0.1143, 0.7898, 0.8824], ["La", 0.6467, 0.4551, 0.5953], ["Si", 0.8756, 0.4094, 0.4968], ["O", 0.1388, 0.2563, 0.5691], ["Si", 0.7848, 0.9424, 0.6526], ["Si", 0.3537, 0.1304, 0.723], ["O", 0.2322, 0.9297, 0.8353], ["O", 0.8723, 0.3655, 0.9835], ["O", 0.3464, 0.1798, 0.8586], ["O", 0.7766, 0.0356, 0.6918], ["O", 0.6404, 0.6373, 0.551], ["O", 0.081, 0.4897, 0.5861], ["O", 0.1246, 0.1379, 0.8745], ["O", 0.7234, 0.0906, 0.9513], ["Si", 0.4353, 0.216, 0.6346], ["La", 0.3354, 0.98, 0.8966], ["O", 0.2027, 0.4781, 0.6901], ["O", 0.6007, 0.0949, 0.5495], ["Si", 0.8773, 0.193, 0.6021], ["La", 0.5463, 0.2003, 0.8379], ["Si", 0.1971, 0.1637, 0.6016], ["O", 0.47, 0.3795, 0.8046], ["O", 0.9246, 0.4823, 0.4591], ["La", 0.7835, 0.8146, 0.7371], ["O", 0.9106, 0.1572, 0.6489], ["O", 0.6295, 0.2557, 0.9005], ["La", 0.4031, 0.5193, 0.6694], ["La", 0.9327, 0.9408, 0.5262], ["O", 0.123, 0.624, 0.4458], ["O", 0.4872, 0.581, 0.478], ["O", 0.0389, 0.0327, 0.4748], ["Si", 0.0664, 0.6925, 0.9139], ["O", 0.3473, 0.5778, 0.9338], ["O", 0.8506, 0.2723, 0.7121], ["O", 0.0971, 0.5614, 0.8989], ["O", 0.702, 0.215, 0.7812], ["Si", 0.1743, 0.5057, 0.7376], ["O", 0.7241, 0.5323, 0.9581], ["O", 0.1837, 0.0191, 0.5944], ["O", 0.5495, 0.0396, 0.8972], ["O", 0.1529, 0.6455, 0.7457], ["O", 0.4849, 0.4081, 0.7242], ["O", 0.7186, 0.7843, 0.9067], ["Si", 0.8752, 0.1402, 0.6975], ["Si", 0.0438, 0.3646, 0.568], ["O", 0.1484, 0.5376, 0.0136], ["Si", 0.8416, 0.6102, 0.8033], ["O", 0.9263, 0.1757, 0.8078], ["La", 0.9919, 0.6813, 0.6032], ["Si", 0.6449, 0.1056, 0.5956], ["O", 0.9319, 0.6642, 0.7684], ["Si", 0.0514, 0.7389, 0.7583], ["O", 0.5716, 0.8684, 0.5503], ["O", 0.3369, 0.1917, 0.6002], ["Si", 0.8432, 0.8366, 0.923], ["Si", 0.4789, 0.9416, 0.7682], ["La", 0.6943, 0.3933, 0.7353], ["O", 0.3798, 0.1862, 0.6788], ["O", 0.2097, 0.3727, 0.8684], ["O", 0.2316, 0.0593, 0.7271], ["O", 0.9154, 0.8978, 0.6427], ["O", 0.7492, 0.7163, 0.8105], ["O", 0.5033, 0.1666, 0.9624], ["La", 0.3877, 0.5603, 0.8371], ["O", 0.2389, 0.6794, 0.8274], ["Si", 0.4639, 0.7351, 0.7496]]}, "definitions": "The barrier for holes is the channel's valence edge less the insulator's, and that for electrons is the insulator's conduction edge less the channel's. By our own rule, the glass's valence edge passes over one filled level for every 20 anions, which in oxides usually puts it 0.2 to 0.7 eV under the highest, and with nitrogen can put it further. Its conduction edge passes over up to as many empty levels that are spread over fewer than ten atoms.", "run_times": ["r²SCAN and HSE06 on the channel's crystal in our DFT code (8 atoms): 44 s on 16 vCPUs (Intel Xeon).", "melt, quench and vibrations of the glass with PET-MAD, 6 runs (112 atoms): 1,949 to 2,708 s each on 4 vCPUs (AMD EPYC).", "r²SCAN relaxation of the glass in our DFT code, 6 runs (112 atoms): 209 to 543 s each on 16 vCPUs (AMD EPYC).", "levels of the glass in our DFT code, once with HSE06 and twice with dielectric-dependent PBE0, 6 runs (112 atoms): 307 to 638 s each on 16 vCPUs (AMD EPYC).", "melt and quench of the insulator on the channel with PET-MAD, 10 runs (230 atoms): 713 to 1,397 s each on 16 vCPUs (AMD EPYC).", "r²SCAN relaxation of the stack in our DFT code, 10 runs (230 atoms): 295 to 746 s each on 16 vCPUs (AMD EPYC, Intel Xeon)."]}